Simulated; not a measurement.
{"formula": "CoPtF6", "space_group": "P-31c", "property": "band gap and magnetic moments under pressure", "method": {"name": "r²SCAN+U (U = 2.3 eV on Co), from cells of slightly less and more volume with the shape and atoms relaxed, at 0 K", "program": "dft", "known_error": "In our tests of r²SCAN on nine mostly stiff crystals without moments, the gap's dE/d ln V was on average 1.0 eV from the measured one and its dE/dP 7 meV per GPa, though a soft crystal's error per GPa can be many times that, and those tests say nothing of a magnet's slopes."}, "notes": ["The slopes leave out spin–orbit coupling, which can change them.", "The remaining notes are on the crystal's structure and ground state.", "In our tests on five chlorides and bromides, the gap in r²SCAN with a U was up to 1.5 eV too narrow. We have tested no fluoride, whose gap may be several eV too narrow.", "r²SCAN+U can choose the wrong magnetic order, or give one to a crystal that really has none."], "caution": "Some of these results are doubtful; see the notes after them.", "values": {"gap_slope_with_pressure_meV_per_GPa": 7.8, "gap_slope_with_log_volume_eV": -0.47, "least_direct_gap_slope_with_log_volume_eV": 0.06, "log_moment_slope_with_log_volume": -0.03, "hydrostatic_bulk_modulus_GPa": 59.8}, "structure": {"cell": {"a": 4.906, "c": 9.219}, "sites": [["Co", "2c", "1/3", "2/3", 0.25], ["Pt", "2b", 0, 0, 0], ["F", "12i", 0.0005, 0.325, 0.122]], "relaxed_in": "r²SCAN+U (U = 2.3 eV on Co)", "starting_structure": "a calculated one from the Alexandria database"}, "ground_state": {"method": "r²SCAN+U", "program": "dft", "energy_above_hull_meV_per_atom": 11, "band_gap_eV": 2.28, "band_gap_with_spin_orbit_eV": 2.2, "magnetic_order": "ferromagnetic", "kind_of_order_is_decided_in_this_method": false}, "notes_on_the_results": {"notes": ["With 2% less and more volume (steps of 0.02 in ln V), and the shape and atoms relaxed, in the same magnetic order, the pressure changes by +1.27 and −1.13 GPa, which is a bulk modulus of 59.8 GPa. Each 1% of volume changes a by 0.42% and c by 0.17%.", "The r²SCAN+U gap changes by +8 meV when squeezed and by −10 meV when stretched, so dE/d ln V is −0.47 eV and dE/dP is 7.8 meV per GPa.", "The least direct gap changes by −2 meV when squeezed and by 0 meV when stretched, so its dE/d ln V is 0.06 eV and its dE/dP is −1.0 meV per GPa. The two sides differ, so that slope is rough.", "The integral of the spin density's size, which is 0.38 μB per atom, changes by +0.06% when squeezed and by −0.06% when stretched, so d ln m/d ln V is −0.03. The net moment doesn't change.", "A slope of under 1 eV in the volume is within the method's error, so even its sign is unsure.", "The remaining notes are on the crystal's structure and ground state.", "The crystal lies 11 meV per atom above another structure of this formula, a measured one (COD 1536613) in space group R-3.", "The magnetic order is undecided, since the lowest states are too close to rank with confidence."]}, "run_times": {"this_property": ["r²SCAN+U relaxation in a fixed cell, 5 runs (16 atoms, 256 k-points, spin-polarised): from 9 s (1 step) to 20 s (4 steps) on 16 vCPUs (AMD EPYC), summing to 83 s.", "r²SCAN+U single point with band energies, 3 runs (16 atoms, 256 k-points, bands at 24 k-points, spin-polarised): 9 to 12 s each on 16 vCPUs (AMD EPYC), summing to 32 s.", "Together these used 31 vCPU-minutes."]}}